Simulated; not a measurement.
{"step": "H2* + Br* → HBr* + H*", "face": "tetragonal MoSi₂(112)", "about": "Part of a network of reactions for the thermal atomic layer deposition of MoSi2 on itself. The slab was cut from the crystal at rev-vdW-DF2's lattice (a = 3.215, c = 7.867 Å), and is 8.3 Å thick, with its lowest 57% of atoms held and Si outermost. In rev-vdW-DF2 it had the lowest surface energy of 19 endings of 9 low-index faces that aren't polar, each in its smallest cell, at chemical potentials midway between those of the film's equilibria with its two neighbouring solids. In rev-vdW-DF2's tests of this slab with Cl, CO and an adatom, a finer k-mesh than the energies' moved an energy of adsorption by up to 0.02 eV (1.8%), a wider cell (where the site was the same) by 0.03 eV (2.3%), and more held layers by 0.09 eV (7.4%), where the percentages are of those energies' mean size. Its outer atoms shift off their symmetric places, in patterns that lie within 0.02 eV a cell of one another. The film is taken to be this form of the crystal, though it may grow in another, or be amorphous.", "method": "Plane-wave PAW DFT in our DFT code. rev-vdW-DF2 made the structures and vibrations, from starts that learned potentials proposed, and r²SCAN+rVV10, optB88-vdW and RPBE are single points on those structures. optB88-vdW is close kin to rev-vdW-DF2, so their agreement shows little, and RPBE has no dispersion, so it binds large fragments too weakly. A star marks what is adsorbed. Each fragment is alone in its cell on a clean face, where a film that grows is crowded and rough. Energies are electronic, with no zero-point energy unless they say so. The slab is Mo24Si60, with its lowest 48 atoms held, in a cell of 1.24 nm² by 25 Å, with a dipole correction. Its k-mesh is 2×2 shifted for structures and 3×3 for energies, which are extrapolated from a Gaussian smearing of 0.2 eV. Each energy had a search for lower electronic states. rev-vdW-DF2's also tested for a magnet, and the other methods have spin only where it found one. Wavenumbers are with the slab held still, so by the reduced mass the stretch of a bond to one of its atoms is too low, by up to about half where that atom is much the lighter. Reactants and products are each at their lowest found, and apart, from runs that aren't among those timed here. For a metal complex that any cycle doses, a whole silane, H2, O2, O3 and N2O, that is only among the forms in which it lands from the gas. Atoms count as bonded within 1.22 times the sum of their covalent radii plus 0.1 Å, and hollows of different stacking aren't told apart.", "search": "The learned potential PET-MAD began 18 scans and 40 guesses with the bonds half made, and refined the lowest, which it also tried at 24 other places. Another learned potential climbed from 32 copies of the lowest tops. DFT tried 3 of the lowest paths, and a lower one may exist. Moves between sites and conformers are taken to be faster than the step. One calculator jumped between all these structures, which is the likely cause of any warning on its trajectory's energy.", "known_errors": ["Against 15 barriers of small molecules on Ru, Rh, Ir and NiAl, derived from measurements (three are those of functionals that match molecular beams, one of them RPBE), the mean absolute error was 0.41 eV (46% of the mean size) in rev-vdW-DF2, 0.50 (55%) in r²SCAN+rVV10, 0.35 (39%) in optB88-vdW and 0.16 (18%) in RPBE. On average rev-vdW-DF2 put the 7 from the gas 0.56 eV (77%) too low, the 5 splittings on the surface 0.29 eV (31%) too low and the 3 recombinations 0.28 eV (22%) too high. In rev-vdW-DF2, 29 differences between them of over 0.2 eV (0.87 on average) were 58% off, and 86% had the right sign. So rev-vdW-DF2 missed our pass mark (0.2 eV and 25%, with differences under 50% off and 85% right in sign). RPBE met it. Trends between faces are barely tested. No measured case had a halogen, a precursor or a large ligand, or was on Mo or a silicide.", "A random 162 steps were searched again on PET-MAD alone, about three times as hard and from another seed. In rev-vdW-DF2 its top was over 0.1 eV lower (about 14% of a typical barrier) in 24, and that much higher in 11. Only 10 of the lower ones were converged saddles that lead to the products, and those were at most 0.5 eV lower.", "As a test of the program alone, VASP made r²SCAN+rVV10 single points on the same structures for 1099 steps of smaller fragments without spin. Its barriers differed from our DFT code's by a mean 0.004 eV (0.6% of their mean size), and by at most 0.03."], "outcome": "The top is a saddle that was converged on DFT's forces, with a negative curvature along its mode. DFT relaxations from its two sides gave the structures before and after it. Those could stop at 0.05 eV/Å, so either may be a shelf and no true minimum.", "top_above_the_reactants_eV": {"rev-vdW-DF2": 1.01, "r²SCAN+rVV10": 1.0, "optB88-vdW": 1.08, "RPBE": 1.13, "range": "0.13 eV, 12% of their mean size (0.08 eV without RPBE)"}, "reaction_energy_eV": {"rev-vdW-DF2": 0.8, "r²SCAN+rVV10": 0.79, "optB88-vdW": 0.83, "RPBE": 0.83, "range": "0.04 eV, 5% of their mean size (0.04 eV without RPBE)", "signs": "agree"}, "rates": {"about": "By transition-state theory, at kT/h over the highest in free energy of the top and the two sides, with no tunnelling, diffusion or count of equivalent paths. Where two fragments meet, a constant is per site, and is to be multiplied by both coverages. The adsorbate's atoms vibrate harmonically on a rigid slab, with imaginary modes and those under 50 cm⁻¹ raised to that, which understates the entropy of what is loosely bound.", "°C": [200, 300, 400], "forward": {"rev-vdW-DF2_zero_point_change_to_the_top_eV": -0.01, "rev-vdW-DF2_prefactor_over_the_top_at_300_°C_per_s": "8.2e+09", "log10_rate_constant_per_s": {"rev-vdW-DF2": [-0.6, 1.1, 2.3], "r²SCAN+rVV10": [-0.5, 1.2, 2.3], "optB88-vdW": [-1.3, 0.5, 1.8], "RPBE": [-1.9, 0.0, 1.4], "range": [1.4, 1.2, 0.9], "range_without_RPBE": [0.8, 0.7, 0.5]}}, "backward": {"rev-vdW-DF2_zero_point_change_to_the_top_eV": -0.06, "rev-vdW-DF2_prefactor_over_the_top_at_300_°C_per_s": "7.1e+11", "log10_rate_constant_per_s": {"rev-vdW-DF2": [10.2, 10.5, 10.7], "r²SCAN+rVV10": [10.2, 10.5, 10.7], "optB88-vdW": [9.8, 10.2, 10.4], "RPBE": [9.3, 9.8, 10.1], "range": [0.9, 0.7, 0.6], "range_without_RPBE": [0.4, 0.3, 0.3]}}}, "in_rev-vdW-DF2": {"apart": {"H2*": "no bond to the slab", "Br*": "Br to 1 Si", "HBr*": "no bond to the slab", "H*": "H to 1 Si"}, "along_the_path": {"before": {"eV_against_the_top_on_the_structures_mesh": -1.02, "parting_H1–H2_Å": 0.75, "forming_H1–Br3_Å": 3.51, "bonded": "Br to 1 Si"}, "top": {"eV_against_the_top_on_the_structures_mesh": 0.0, "parting_H1–H2_Å": 1.03, "forming_H1–Br3_Å": 1.7, "bonded": "H to 1 Si; Br to 1 Si"}, "after": {"eV_against_the_top_on_the_structures_mesh": -0.18, "parting_H1–H2_Å": 1.73, "forming_H1–Br3_Å": 1.45, "bonded": "H to 1 Si"}}, "at_the_top": {"bonds_to_the_slab_Å": {"H2–Si(s)": [1.67], "Br3–Si(s)": [2.81]}, "own_bonds_Å": {"H1–Br3": 1.7}, "bader_charge_e": -0.57, "bader_charges_e": {"H1": 0.22, "H2": -0.44, "Br3": -0.35}, "work_function_eV": {"clean": 4.58, "with_it": 4.71}, "largest_move_of_a_slab_atom_Å": 0.24, "wavenumbers_cm-1": "352i 32 80 182 468 766 851 1083 1480", "structure_Å": "H1 0.00 0.00 2.03; H2 0.63 -0.73 1.66; Br3 -1.03 1.25 2.55; Si(s) 1.00 -1.01 0.06; Si(s) -1.99 2.05 0.03"}}, "run_times": ["a search for a fragment's poses with the learned potential PET-MAD (86 atoms): 152 s on 16 vCPUs (AMD EPYC).", "a search for a step's saddles with the learned potential PET-MAD (87 atoms): 638 s on 16 vCPUs (AMD EPYC).", "rev-vdW-DF2 search for a saddle and its ends in our DFT code, with the learned potential PET-MAD choosing the steps (87 atoms): 839 s on 16 vCPUs (AMD EPYC).", "rev-vdW-DF2 relaxation of a slab in our DFT code (84 atoms): 23 s on 16 vCPUs (AMD EPYC).", "rev-vdW-DF2 single point on a slab in our DFT code, with a search for lower electronic states, 3 runs (84 to 87 atoms): 16 to 241 s each on 16 vCPUs (AMD EPYC).", "r²SCAN+rVV10 single point on a slab in our DFT code, with a search for lower electronic states, 2 runs (84 to 87 atoms): 92 to 124 s each on 16 vCPUs (AMD EPYC).", "optB88-vdW single point on a slab in our DFT code, with a search for lower electronic states, 2 runs (84 to 87 atoms): 29 to 51 s each on 16 vCPUs (AMD EPYC).", "RPBE single point on a slab in our DFT code, with a search for lower electronic states, 2 runs (84 to 87 atoms): 38 to 41 s each on 16 vCPUs (AMD EPYC).", "searches for saddles and their ends with a learned potential, and not DFT (87 atoms): 16 s on one shared H100.", "rev-vdW-DF2 force constants of an adsorbate by finite differences in our DFT code (87 atoms): 244 s on 16 vCPUs (AMD EPYC)."]}